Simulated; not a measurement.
{"material": "WGe₂ on CdZnTe₂(001)", "family": "semiconductors under one contact", "design": {"semiconductor": "CdZnTe2", "face": "(001)", "contact": "WGe2"}, "name": "WGe₂ on CdZnTe₂(001)", "semiconductor": "CdZnTe2", "semiconductor_face": "(001)", "contact": "WGe2", "contact_structure": "MoSi₂ type", "contact_space_group": "I4/mmm", "spin": "none, so any magnetic order is left out", "terminating_element": null, "segregated_element": null, "method": "Periodic cells of alternating semiconductor and contact, each with two interfaces and its own orientation of the contact, which takes the strain. The learned potential PET-MAD chose each cell's endings and arrangement. Our DFT code then relaxed all but the semiconductor's middle in r²SCAN (PAW, 480 eV). A barrier joins r²SCAN's Fermi level to the bulk's HSE06 band edges through the electrostatic potential in that middle, with spin–orbit coupling in the valence edge. It and the interface energy are means of the cell's two interfaces. The interface energy is against the bulk semiconductor and the strained contact, whose strain energy is the learned potential's, at the chemical potentials given, which are in the middle of any range that is left free, and against the pure element for any added atoms. That with no reservoir has each cell at the potentials that favour it least, of those that the two crystals allow with the difference between the two mixed elements held as given. A relaxation has settled once its forces are under 0.12 eV/Å and the next step promises under 0.03 eV, or once they are under 0.35 eV/Å and two steps have gained under 0.03 eV.", "check_against_measurements": {"summary": "The calculated electron barriers were compared with 84 published values, for cleanly laid metals and a few silicides on 16 semiconductors, and their difference between two semiconductors under one contact was 0.42 eV off (root mean square), or 0.38 eV without two partly finished cases. Diamond, SiC, GaN and ZnO were then set aside, as their barriers had been 0.6 to 1.2 eV off in separate checks of changing the contact, and on the other eleven it was 0.30 eV off, against 0.58 eV for predicting none, with barriers that were 0.16 eV too low on average, and nearly 0.4 eV on ZnS, ZnTe and CdTe. The difference between two contacts on one III–V crystal was worse than predicting none, and so was that between two nitrides or other such compounds on Si or Ge. On Ge, counting a later comparison, six of the seven contacts that were calculated under 0.35 eV measure 0.49 to 0.60. The ordered alloys, InAs, GaSb, AlSb, AlP, BP, BAs, BeTe, CdSe, the polar faces of CdS, compound contacts on any of these but Si and Ge, hole barriers, interface energies and the effect of changing the face are unchecked.", "properties": {"electron barrier": {"bar": "missed, with an error in a change of 0.42 eV, against a bar of 0.40 and 1.50 for predicting no change, once two partly finished cases are counted", "least_change_taken_as_resolved": "0.45 eV"}}, "failed": {"a barrier's change between two contacts on one III–V crystal": "an error in a change of 0.22 eV, against a bar of 0.40 and 0.17 for predicting no change", "a barrier's change between two nitrides or other such compounds on Si or Ge": "an error in a change of 0.36 eV, against a bar of 0.40 and 0.26 for predicting no change"}}, "notes": ["with one cell, the barrier is that of the arrangement found, and another search could give a different one", "every interface is clean and at 0 K; the search lets the outer 3 to 4 Å of each crystal mix, which for a reactive metal can take up most or all of the contact, as that may be only 11 Å thick", "the search is short and can miss the lowest arrangement, and the barriers have no image lowering or band bending", "the k-mesh is shifted to leave out the zone's centre, so states at a band's very edge aren't sampled; a negative barrier means that the Fermi level lies in the band, and its size is rough", "VASP supplied the band edges' small steps from the k-mesh to the true extrema, and the spin–orbit shift", "the two mixed elements' chemical potentials differ as the energies of formation of CdTe and ZnTe do, or as nearly as the contact allows", "CdZnTe₂ is an ordered crystal, which stands for the alloy with equal parts", "a parent compound's calculated gap is 0.2 to 0.4 eV too narrow, so this crystal's is probably narrower than the real alloy's"], "caution": "Some of these results are doubtful; see the notes after them.", "electron_barrier_eV": 0.57, "hole_barrier_eV": 0.91, "hse06_band_gap_eV": 1.48, "interface_energy_J_per_m2": 1.48, "interface_energy_with_no_reservoir_J_per_m2": 1.76, "values_are": "means over the cells", "cells_without_a_result": 0, "barrier_standard_error_eV": 0.14, "barrier_standard_error_is": "from the 0.14 eV by which such a contact's cells usually scatter", "chemical_potentials_against_the_elements_eV": {"Cd": -0.56, "Zn": -0.56, "Te": -0.56, "W": 0.13, "Ge": 0.13}, "cells": [{"contact_face": "(001)", "contact_strains_percent": [0.2, 0.2], "area_angstrom2": 99.8, "formula": "Cd20Ge62Te45W27Zn20", "electron_barrier_eV": 0.57, "hole_barrier_eV": 0.91, "interface_energy_J_per_m2": 1.48, "k_mesh": [4, 4, 1], "largest_force_eV_per_angstrom": 0.132, "relaxation_settled": true, "thickest_mixed_layer_angstrom": 0.0, "contact_atoms": 89, "contact_atoms_over_3.6_angstrom_from_the_semiconductors": 73, "structure_from_the_learned_potential": {"lattice_angstrom": [[4.468, 8.936, 0.0], [-8.936, 4.468, 0.0], [-2.357, 2.355, 42.895]], "species": ["W", "W", "W", "W", "W", "W", "W", "W", "W", "Ge", "Ge", "Ge", "Ge", "Ge", "Ge", "Ge", "Ge", "Ge", "Ge", "Ge", "Ge", "Te", "Te", "Te", "Te", "Te", "Cd", "Cd", "Cd", "Cd", "Cd", "Te", "Te", "Te", "Te", "Te", "Zn", "Zn", "Zn", "Zn", "Zn", "Te", "Te", "Te", "Te", "Te", "Cd", "Cd", "Cd", "Cd", "Cd", "Te", "Te", "Te", "Te", "Te", "Zn", "Zn", "Zn", "Zn", "Zn", "Te", "Te", "Te", "Te", "Te", "Cd", "Cd", "Cd", "Cd", "Cd", "Te", "Te", "Te", "Te", "Te", "Zn", "Zn", "Zn", "Zn", "Zn", "Te", "Te", "Te", "Te", "Te", "Cd", "Cd", "Cd", "Cd", "Cd", "Te", "Te", "Te", "Te", "Te", "Zn", "Zn", "Zn", "Zn", "Zn", "Te", "Te", "Te", "Te", "Te", "Ge", "Ge", "Ge", "Ge", "Ge", "Ge", "Ge", "Ge", "Ge", "Ge", "Ge", "Ge", "Ge", "Ge", "W", "W", "W", "W", "W", "W", "W", "W", "W", "Ge", "Ge", "Ge", "Ge", "Ge", "Ge", "Ge", "Ge", "Ge", "Ge", "Ge", "Ge", "Ge", "Ge", "Ge", "Ge", "Ge", "Ge", "W", "W", "W", "W", "W", "W", "W", "W", "W", "Ge", "Ge", "Ge", "Ge", "Ge", "Ge", "Ge", "Ge", "Ge", "Ge", "Ge", "Ge", "Ge", "Ge", "Ge", "Ge", "Ge", "Ge"], "cartesian_positions_angstrom": [[-6.094, 7.522, -17.326], [-1.657, 9.022, -17.277], [-3.13, 6.06, -17.325], [-4.595, 3.112, -17.294], [-1.627, 1.59, -17.281], [-0.141, 4.559, -17.3], [1.344, 7.51, -17.287], [-7.579, 4.568, -17.269], [-4.629, 10.504, -17.283], [2.088, 5.254, -15.962], [-2.373, 3.834, -15.96], [-3.928, 8.263, -15.934], [-5.291, 5.291, -15.923], [3.558, 8.327, -15.899], [-0.933, 6.78, -15.891], [0.64, 2.331, -15.874], [0.769, 9.581, -15.83], [-2.593, 11.286, -15.856], [-0.514, 11.247, -14.606], [-4.345, 7.959, -13.506], [-4.763, 5.478, -13.477], [2.595, 8.885, -13.016], [-2.376, 4.471, -12.902], [-6.68, 8.954, -12.819], [-2.06, 8.871, -12.609], [-7.08, 4.603, -12.612], [-2.3, 2.072, -11.246], [2.374, 6.842, -11.148], [-2.254, 11.23, -10.984], [-2.156, 6.604, -10.903], [-6.826, 6.822, -10.864], [-4.431, 2.214, -9.35], [0.139, 6.676, -9.332], [-4.48, 6.689, -9.291], [-0.169, 2.275, -9.288], [-4.474, 11.172, -9.257], [-4.465, 4.44, -7.845], [-4.464, 8.927, -7.825], [-0.004, 0.025, -7.837], [0.002, 4.479, -7.823], [0.004, 8.92, -7.858], [-6.702, 4.468, -6.376], [2.234, 4.468, -6.376], [2.234, 8.936, -6.376], [-2.234, 4.468, -6.376], [-2.234, 8.936, -6.376], [-2.234, 11.169, -4.653], [-6.702, 6.702, -4.653], [2.234, 6.702, -4.653], [-2.234, 2.234, -4.653], [-2.234, 6.702, -4.653], [0.0, 11.169, -2.929], [-4.468, 6.702, -2.929], [-4.468, 11.169, -2.929], [0.0, 2.234, -2.929], [0.0, 6.702, -2.929], [-4.468, 4.468, -1.464], [-4.468, 8.936, -1.464], [0.0, 0.0, -1.464], [0.0, 4.468, -1.464], [0.0, 8.936, -1.464], [-6.702, 4.468, 0.0], [2.234, 4.468, 0.0], [2.234, 8.936, 0.0], [-2.234, 4.468, 0.0], [-2.234, 8.936, 0.0], [-2.234, 11.169, 1.724], [-6.702, 6.702, 1.724], [2.234, 6.702, 1.724], [-2.234, 2.234, 1.724], [-2.234, 6.702, 1.724], [0.0, 11.169, 3.447], [-4.468, 6.702, 3.447], [-4.468, 11.169, 3.447], [0.0, 2.234, 3.447], [0.0, 6.702, 3.447], [-4.468, 4.468, 4.912], [-4.468, 8.936, 4.912], [0.0, 0.0, 4.912], [0.0, 4.468, 4.912], [0.0, 8.936, 4.912], [-6.702, 4.468, 6.376], [2.234, 4.468, 6.376], [2.234, 8.936, 6.376], [-2.234, 4.468, 6.376], [-2.234, 8.936, 6.376], [-2.215, 11.164, 8.098], [-6.578, 6.717, 8.107], [2.253, 6.69, 8.088], [-2.343, 2.227, 8.086], [-2.241, 6.716, 8.076], [-0.009, 2.262, 9.679], [-0.008, 6.544, 9.78], [-4.456, 11.18, 9.839], [-4.382, 6.87, 9.911], [-0.043, 11.059, 9.919], [-4.372, 4.536, 11.156], [-0.048, 0.093, 11.104], [0.207, 8.682, 11.313], [-0.145, 4.312, 11.313], [-4.54, 9.104, 11.536], [-6.683, 4.659, 12.521], [2.035, 4.688, 12.74], [2.39, 8.846, 12.773], [-2.377, 4.338, 12.94], [-1.141, 7.67, 13.429], [-3.084, 9.441, 13.56], [-3.407, 2.036, 13.706], [-1.49, 11.347, 13.793], [-6.328, 6.944, 14.192], [-4.608, 11.646, 14.864], [-3.28, 9.171, 16.125], [2.566, 6.02, 16.104], [-0.214, 0.361, 16.134], [-0.328, 7.725, 16.143], [1.189, 3.094, 16.146], [-6.197, 3.158, 16.177], [-4.753, 6.21, 16.174], [-3.233, 1.747, 16.169], [-1.783, 4.692, 16.205], [0.462, 5.43, 17.534], [-2.518, 6.93, 17.557], [1.95, 8.427, 17.544], [-3.942, 11.365, 17.562], [-1.011, 2.451, 17.562], [-3.997, 3.929, 17.578], [-1.012, 9.9, 17.575], [-5.483, 8.402, 17.565], [-6.952, 5.394, 17.585], [-0.272, 0.189, 18.801], [-6.223, 3.178, 18.861], [-3.25, 1.696, 18.842], [2.723, 6.188, 18.769], [-3.246, 9.149, 18.829], [-0.262, 7.653, 18.821], [1.227, 3.194, 18.82], [-4.73, 6.166, 18.846], [-1.766, 4.687, 18.829], [1.968, 8.402, 20.234], [-3.996, 11.381, 20.268], [-1.013, 9.886, 20.255], [0.487, 5.428, 20.233], [-5.482, 8.415, 20.24], [-2.498, 6.922, 20.245], [-1.006, 2.439, 20.25], [-6.975, 5.422, 20.249], [-3.989, 3.93, 20.26], [-0.267, 7.66, 21.58], [2.706, 6.178, 21.573], [-3.247, 9.15, 21.594], [-1.758, 4.68, 21.578], [1.216, 3.193, 21.572], [-4.735, 6.17, 21.582], [-3.245, 1.701, 21.599], [-0.274, 0.213, 21.591], [-6.226, 3.19, 21.604], [1.974, 8.408, 22.918], [-3.983, 11.385, 22.94], [-1.014, 9.901, 22.929], [0.476, 5.416, 22.904], [-5.479, 8.405, 22.906], [-2.502, 6.911, 22.915], [-1.013, 2.443, 22.928], [-6.971, 5.414, 22.91], [-3.994, 3.93, 22.932], [-0.27, 7.643, 24.312], [2.716, 6.18, 24.305], [-3.24, 9.151, 24.35], [-1.76, 4.684, 24.352], [1.222, 3.183, 24.31], [-4.736, 6.171, 24.314], [-3.245, 1.701, 24.349], [-0.249, 0.219, 24.381], [-6.229, 3.203, 24.401]]}, "structure_relaxed_in_r2scan": {"lattice_angstrom": [[4.468, 8.936, 0.0], [-8.936, 4.468, 0.0], [-2.409, 2.467, 42.966]], "species": ["W", "W", "W", "W", "W", "W", "W", "W", "W", "Ge", "Ge", "Ge", "Ge", "Ge", "Ge", "Ge", "Ge", "Ge", "Ge", "Ge", "Ge", "Te", "Te", "Te", "Te", "Te", "Cd", "Cd", "Cd", "Cd", "Cd", "Te", "Te", "Te", "Te", "Te", "Zn", "Zn", "Zn", "Zn", "Zn", "Te", "Te", "Te", "Te", "Te", "Cd", "Cd", "Cd", "Cd", "Cd", "Te", "Te", "Te", "Te", "Te", "Zn", "Zn", "Zn", "Zn", "Zn", "Te", "Te", "Te", "Te", "Te", "Cd", "Cd", "Cd", "Cd", "Cd", "Te", "Te", "Te", "Te", "Te", "Zn", "Zn", "Zn", "Zn", "Zn", "Te", "Te", "Te", "Te", "Te", "Cd", "Cd", "Cd", "Cd", "Cd", "Te", "Te", "Te", "Te", "Te", "Zn", "Zn", "Zn", "Zn", "Zn", "Te", "Te", "Te", "Te", "Te", "Ge", "Ge", "Ge", "Ge", "Ge", "Ge", "Ge", "Ge", "Ge", "Ge", "Ge", "Ge", "Ge", "Ge", "W", "W", "W", "W", "W", "W", "W", "W", "W", "Ge", "Ge", "Ge", "Ge", "Ge", "Ge", "Ge", "Ge", "Ge", "Ge", "Ge", "Ge", "Ge", "Ge", "Ge", "Ge", "Ge", "Ge", "W", "W", "W", "W", "W", "W", "W", "W", "W", "Ge", "Ge", "Ge", "Ge", "Ge", "Ge", "Ge", "Ge", "Ge", "Ge", "Ge", "Ge", "Ge", "Ge", "Ge", "Ge", "Ge", "Ge"], "cartesian_positions_angstrom": [[-5.985, 7.489, -17.349], [-1.617, 8.952, -17.355], [-3.039, 6.027, -17.328], [-4.496, 3.128, -17.369], [-1.517, 1.564, -17.271], [-0.079, 4.511, -17.357], [1.432, 7.426, -17.176], [-7.477, 4.574, -17.279], [-4.549, 10.444, -17.346], [2.131, 5.186, -15.986], [-2.292, 3.73, -16.027], [-3.791, 8.311, -15.98], [-5.245, 5.223, -15.964], [3.763, 8.232, -15.886], [-0.871, 6.876, -15.828], [0.73, 2.315, -15.773], [1.485, 9.339, -15.292], [-3.012, 11.525, -15.488], [-0.752, 10.451, -15.458], [-4.228, 7.968, -13.584], [-4.672, 5.476, -13.576], [2.763, 8.975, -12.859], [-2.318, 4.452, -12.991], [-6.599, 8.946, -12.944], [-1.992, 8.838, -12.552], [-6.911, 4.581, -12.582], [-2.404, 2.194, -11.21], [2.318, 6.758, -11.199], [-2.256, 11.191, -10.954], [-2.16, 6.557, -10.919], [-6.819, 6.831, -10.904], [-4.461, 2.219, -9.289], [0.131, 6.65, -9.331], [-4.48, 6.7, -9.302], [-0.166, 2.29, -9.32], [-4.509, 11.181, -9.286], [-4.472, 4.47, -7.837], [-4.462, 8.937, -7.839], [-0.005, 0.039, -7.861], [0.004, 4.462, -7.822], [0.006, 8.898, -7.856], [-6.702, 4.468, -6.376], [2.234, 4.468, -6.376], [2.234, 8.936, -6.376], [-2.234, 4.468, -6.376], [-2.234, 8.936, -6.376], [-2.234, 11.169, -4.653], [-6.702, 6.702, -4.653], [2.234, 6.702, -4.653], [-2.234, 2.234, -4.653], [-2.234, 6.702, -4.653], [0.0, 11.169, -2.929], [-4.468, 6.702, -2.929], [-4.468, 11.169, -2.929], [0.0, 2.234, -2.929], [0.0, 6.702, -2.929], [-4.468, 4.468, -1.464], [-4.468, 8.936, -1.464], [0.0, 0.0, -1.464], [0.0, 4.468, -1.464], [0.0, 8.936, -1.464], [-6.702, 4.468, 0.0], [2.234, 4.468, 0.0], [2.234, 8.936, 0.0], [-2.234, 4.468, 0.0], [-2.234, 8.936, 0.0], [-2.234, 11.169, 1.724], [-6.702, 6.702, 1.724], [2.234, 6.702, 1.724], [-2.234, 2.234, 1.724], [-2.234, 6.702, 1.724], [0.0, 11.169, 3.447], [-4.468, 6.702, 3.447], [-4.468, 11.169, 3.447], [0.0, 2.234, 3.447], [0.0, 6.702, 3.447], [-4.468, 4.468, 4.912], [-4.468, 8.936, 4.912], [0.0, 0.0, 4.912], [0.0, 4.468, 4.912], [0.0, 8.936, 4.912], [-6.702, 4.468, 6.376], [2.234, 4.468, 6.376], [2.234, 8.936, 6.376], [-2.234, 4.468, 6.376], [-2.234, 8.936, 6.376], [-2.256, 11.164, 8.109], [-6.564, 6.72, 8.115], [2.23, 6.686, 8.105], [-2.33, 2.223, 8.091], [-2.251, 6.718, 8.084], [0.007, 2.271, 9.681], [-0.03, 6.503, 9.796], [-4.49, 11.145, 9.858], [-4.379, 6.893, 9.918], [-0.052, 11.019, 9.869], [-4.307, 4.508, 11.063], [-0.068, 0.089, 11.084], [0.22, 8.652, 11.266], [-0.148, 4.284, 11.38], [-4.517, 9.119, 11.644], [-6.628, 4.564, 12.39], [2.066, 4.446, 12.826], [2.362, 8.865, 12.707], [-2.396, 4.326, 12.9], [-1.096, 7.656, 13.518], [-2.999, 9.433, 13.632], [-3.403, 2.042, 13.734], [-1.475, 11.383, 13.836], [-6.548, 6.536, 14.403], [-5.402, 12.194, 15.679], [-3.356, 9.294, 16.123], [2.398, 5.539, 15.628], [0.166, 1.033, 15.651], [-0.241, 7.719, 16.161], [1.146, 3.348, 16.23], [-6.194, 3.248, 16.178], [-4.714, 6.229, 16.122], [-3.114, 1.824, 16.172], [-1.726, 4.768, 16.082], [0.476, 5.54, 17.495], [-2.473, 7.041, 17.549], [1.898, 8.546, 17.55], [-3.872, 11.421, 17.617], [-0.989, 2.535, 17.541], [-3.962, 4.004, 17.556], [-0.976, 9.971, 17.58], [-5.437, 8.438, 17.503], [-6.88, 5.45, 17.578], [-0.242, 0.287, 18.674], [-6.167, 3.254, 18.887], [-3.228, 1.791, 18.87], [2.74, 6.257, 18.643], [-3.211, 9.219, 18.852], [-0.251, 7.736, 18.854], [1.268, 3.256, 18.839], [-4.697, 6.246, 18.825], [-1.716, 4.766, 18.782], [2.029, 8.464, 20.25], [-3.996, 11.476, 20.274], [-0.979, 9.96, 20.296], [0.534, 5.517, 20.233], [-5.45, 8.507, 20.247], [-2.469, 6.99, 20.264], [-0.976, 2.5, 20.26], [-6.958, 5.49, 20.272], [-3.947, 4.024, 20.282], [-0.236, 7.739, 21.604], [2.736, 6.238, 21.564], [-3.203, 9.217, 21.623], [-1.721, 4.756, 21.59], [1.248, 3.277, 21.584], [-4.694, 6.246, 21.586], [-3.214, 1.783, 21.624], [-0.241, 0.297, 21.593], [-6.182, 3.266, 21.634], [2.022, 8.497, 22.923], [-3.925, 11.496, 22.941], [-0.992, 10.001, 22.976], [0.495, 5.502, 22.906], [-5.43, 8.483, 22.913], [-2.463, 6.985, 22.928], [-0.98, 2.506, 22.942], [-6.953, 5.453, 22.935], [-3.976, 3.997, 22.961], [-0.249, 7.724, 24.349], [2.736, 6.242, 24.3], [-3.2, 9.234, 24.423], [-1.73, 4.768, 24.425], [1.268, 3.28, 24.316], [-4.705, 6.241, 24.32], [-3.224, 1.772, 24.416], [-0.237, 0.306, 24.504], [-6.188, 3.257, 24.596]]}}], "notes_on_the_results": {"notes": ["in cell 1 the two interfaces together are rich in the semiconductor's anions, as the search could choose among a face's endings and add atoms; a real contact with fewer to draw on could have another barrier", "the search could add or remove atoms at the chemical potentials given, as if from a reservoir, and the interface energy includes what that gained; had the two crystals been their only source, with pure elements left over or the alloy's proportions shifted, the same cells would give 1.76 J/m², or less if those elements reacted in turn", "along (001) this ordered alloy is a stack of pure planes, and the search tried only three of each face's four endings, so which parent compound's layer meets the contact, and a surplus of up to a plane, may come from that limit or from only a slight preference"]}, "run_times": ["structure search with the learned potential PET-MAD, 4 runs (68 to 174 atoms): 433 to 981 s each on 16 vCPUs (AMD EPYC).", "r²SCAN relaxation in our DFT code (174 atoms): 1,787 s on 60 vCPUs (Intel Xeon).", "r²SCAN single point in our DFT code (174 atoms): 2,364 s on 60 vCPUs (Intel Xeon)."]}